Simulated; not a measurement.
{"formula": "Sr2RhZn5", "space_group": "I4mm", "property": "orbital make-up of the electronic states", "method": {"name": "r²SCAN, with Löwdin's projections of the states", "program": "our DFT code", "known_error": "In our tests on 61 crystals, our DFT code and VASP agreed within 0.05 eV on a centre and 1 point on a share nine times in ten, but another choice of orbitals often changes a share by 10 to 60% of itself, and typically moves a centre by 0.1 eV, or by 0.3 for an early metal's d and 0.7 for a metal's p."}, "notes": ["Our DFT code projects the states on free atoms' orbitals, made orthogonal by Löwdin's method, and our own script averages over energy, so counts and shares are approximate.", "A shell's centre is the mean energy of the middle 80% of its filled states, over all its element's atoms, and its marks are the means around their 10% and 90% points. Its count includes its share of the bonds, so a formally empty shell has one too.", "In our tests against measurement (in arXiv:1505.05245 and arXiv:2007.11150), r²SCAN put the d states of Zn and Cd 1.6 to 3.2 eV too high.", "Energies are from the Fermi level, and states are counted down to −12 eV, or −17 for Zn 3d. A shell may have gaps between its marks, so its centre is a mean and needn't be a level. Weight in a distant band can pull a mark far out, and the centre too.", "Densities of states are of both spins, and are converged to about 5%, except beside narrow peaks and in dips. Those at the Fermi level are averaged over about 0.1 eV, so beside a steep edge they take in its tail.", "The empty d shell of Sr is projected on for the shares, and not for the counts.", "The d shell of Sr is wide enough to take in part of the neighbours' states, so its weight at the Fermi level can be too high."], "caution": "Some of these results are doubtful; see the notes after them.", "structure": {"cell": {"a": 5.895, "c": 10.737}, "sites": [["Sr", "4b", 0, 0.5, 0], ["Rh", "2a", 0, 0, 0.129], ["Zn", "2a", 0, 0, 0.8873], ["Zn", "8c", 0.2458, 0.2458, 0.746]], "relaxed_in": "r²SCAN", "starting_structure": "a calculated one from the Alexandria database"}, "values": {"filled_shells": {"Rh 4d": {"electrons_per_atom": 8.9, "centre_eV": -2.27, "lower_mark_eV": -3.7, "upper_mark_eV": -1.2}, "Zn 3d": {"electrons_per_atom": 10.0, "centre_eV": -7.37, "lower_mark_eV": -7.8, "upper_mark_eV": -7.0}}, "states_at_the_fermi_level_per_eV_per_atom": 0.57, "mean_states_per_eV_per_atom_in_ranges_from_the_fermi_level": {"−1.5 to 0 eV": 0.42, "−0.3 to 0 eV": 0.59, "0 to 0.3 eV": 0.58, "0 to 1.5 eV": 0.53}, "shares_at_the_fermi_level_percent": {"Sr 4d": 36, "Rh 4d": 11, "Zn 3d": 1, "the rest": 52}, "states_at_the_fermi_level_per_eV_per_atom_of_its_element": {"Sr 4d": 0.83, "Rh 4d": 0.51, "Zn 3d": 0.009}}, "ground_state": {"method": "r²SCAN", "program": "our DFT code", "energy_above_hull_meV_per_atom": 99, "magnetic_order": "none"}, "notes_on_the_results": {"notes": ["Within 1.5 eV of the Fermi level the density of states, per eV and atom and averaged over about 0.1 eV, is highest (0.68) at +1.35 eV. Within 1.5 eV of the Fermi level it is lowest (0.088) at −0.85 eV.", "The rest of the states lies in shells that aren't named, such as most elements' outer s, or in no orbital, as between the atoms. At the Fermi level it is so large that the named shells are a poor description. Most metals' empty p shells aren't projected on, so their neighbours' counts and shares take in part of that weight."]}, "run_times": {"this_property": ["Our DFT code, r²SCAN single point with density of states, 2 runs (8 atoms, 7×7×7 k-mesh, 13×13×13 k-mesh for the density of states): 22 to 26 s each on 16 vCPUs (AMD EPYC).", "Of these, the runs added for the analysis of the shells (methods run: r²SCAN) used 5.9 vCPU-minutes.", "Of these, the runs added for the analysis of the Fermi level (methods run: r²SCAN) used 6.9 vCPU-minutes.", "A calculation may also rest on runs that weren't added for it."]}}